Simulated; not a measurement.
{"formula": "TmAcWO6", "space_group": "P312", "property": "point defect", "of": {"defect": "Mn on W's site"}, "method": {"name": "HSE06 supercell at one k-point, with the atoms held where r²SCAN left them after a search in PBEsol, and corrected for its size", "program": "VASP 6.6.1, with our DFT code for the band gap and the permittivities, and pydefect 0.10.1 for the correction", "known_error": "Twelve levels of V to Ni in five semiconductors, none an oxide or halide, lay 0.2 eV too near the valence band on average and up to 0.75."}, "notes": ["Charges from +2 to −3 were calculated, in a supercell of 54 atoms whose images lie 9.5 Å apart. There, at one mean-value k-point, away from Γ, VASP relaxed 33 defect structures with PBEsol, and then, with r²SCAN, the best at each charge that the defect held. A relaxation stops, often at its first step in the second functional, once it is predicted to gain under 4 meV more in the first or 8 meV in the second, and that gain is counted. One that runs out of steps may have up to 50 meV left. The size correction (after Kumagai and Oba) uses a static permittivity of 22 to 23 by axis.", "Only the nearest neighbours are listed, so longer bonds may be left out.", "The remaining notes are on the crystal's structure and ground state.", "Tm is calculated as trivalent, with its 4f electrons held in the core, so their moment and levels are left out. Its PAW file is pslibrary's, regenerated with an added f projector that was set by agreement with VASP.", "Tm's empty 4f level may really lie below the conduction band, and narrow the gap.", "The gap in r²SCAN is usually too narrow, unless a real 4f level lies inside it.", "With spin–orbit coupling a gap in r²SCAN is usually too narrow, so it needn't be nearer the real one than the gap without.", "The ground state's values with spin–orbit coupling are our DFT code's without it, plus the changes that VASP finds in r²SCAN, since our DFT code can't add it with our PAW files that hold 4f electrons in the core."], "caution": "Some of these results are doubtful; see the notes after them.", "structure": {"cell": {"a": 5.498, "c": 5.224}, "sites": [["Tm", "1a", 0, 0, 0], ["Ac", "1d", "1/3", "2/3", 0.5], ["W", "1e", "2/3", "1/3", 0], ["O", "6l", 0.3692, 0.0546, 0.7906]], "relaxed_in": "r²SCAN", "starting_structure": "a calculated one from the Alexandria database"}, "values": {"host_band_gap_eV": 4.68, "stable_charges": [2, 1, 0, -2, -3], "transition_levels": [{"charges": "+2/+1", "above_valence_band_eV": 0.03, "below_conduction_band_eV": 4.65}, {"charges": "+1/0", "above_valence_band_eV": 0.51, "below_conduction_band_eV": 4.16}, {"charges": "0/-2", "above_valence_band_eV": 1.43, "below_conduction_band_eV": 3.24}, {"charges": "-2/-3", "above_valence_band_eV": 3.71, "below_conduction_band_eV": 0.97}]}, "ground_state": {"method": "r²SCAN", "program": "our DFT code", "energy_above_hull_meV_per_atom": 65, "magnetic_order_without_4f_moments": "none"}, "notes_on_the_results": {"notes": ["VASP then ran HSE06 on seven of the defect's structures and on the perfect cell, with the atoms held. Those are the states that were stable in r²SCAN or might become so, with any other spin that lay lowest in PBEsol but that neither of the two could hold, and the hybrid hasn't tested any other charge. The valence-band top is the perfect cell's highest level, moved by r²SCAN's step from its k-point to the true top, and the gap of 4.7 eV is HSE06's by our DFT code. These values leave out spin–orbit coupling, which narrows the ground state's gap by 0.13 eV. The 4f electrons of Tm are held in the core, so any band edge, level or trapping that they would bring is left out.", "As the Fermi level rises through the gap, the defect's charge goes from +2 to +1, then 0, then −2, then −3. (+2/+1) lies 0.03 eV above the valence-band top and 4.65 eV below the conduction-band bottom. (+1/0) lies 0.51 eV above the valence-band top and 4.16 eV below the conduction-band bottom. (0/−2) lies 1.43 eV above the valence-band top and 3.24 eV below the conduction-band bottom. It takes more than one electron at once (negative U), and there the charge −1 lies 0.59 eV higher. (−2/−3) lies 3.71 eV above the valence-band top and 0.97 eV below the conduction-band bottom.", "Counting from the valence-band top, the study from r²SCAN's energies, in the same gap, has (+2/+1) at 0.46 eV; (+1/0) at 1.03 eV; (0/−1) at 1.44 eV; (−1/−2) at 1.47 eV; (−2/−3) at 4.25 eV.", "At a charge of +1, with four unpaired electrons and 51% of the atoms' spin on one Mn, it has 6 O at 1.75 to 1.93 Å, where W had 6 O at 1.93 Å. At a charge of 0, with five unpaired electrons and 60% of the atoms' spin on one Mn, it has 6 O at 1.87 to 1.94 Å, where W had 6 O at 1.93 Å. At a charge of +2, with three unpaired electrons and 44% of the atoms' spin on one Mn, it has 6 O at 1.67 to 2.04 Å, where W had 6 O at 1.93 Å, and lies 0.3 Å off the site. At a charge of −2, with three unpaired electrons and 97% of the atoms' spin on one Mn, it has 6 O at 1.93 Å, where W had 6 O at 1.93 Å. At a charge of −3, with four unpaired electrons and 96% of the atoms' spin on one Mn, it has 6 O at 1.95 to 2.26 Å, where W had 6 O at 1.93 Å.", "At a charge of +2, HSE06 leaves a force of 2.2 eV/Å, net of any in the perfect cell, on an atom, so that state might gain up to some tenths of an eV by relaxing.", "Where Mn has a partly filled d or f shell, its levels are less sure, since its structures and spins come from semilocal functionals, and a hybrid too can misplace such a shell. That near the valence-band top, and at so high a charge, (+2/+1) may not lie in the gap at all, given the error of the correction for the cell's size.", "In r²SCAN another spin lay about as low at a charge of +2, 0 and −1. The hybrid may not have been run with that spin, so such a charge may be more stable than it seems here.", "In the study in r²SCAN, the last hole at a charge of +2 is bound hardly more deeply, if at all, than one that traps itself in the perfect crystal, which gains 0.78 eV with its self-interaction avoided. So it may belong or pass to the host, and that charge may not be stable. In the study in r²SCAN, the last electron at a charge of −3 is bound hardly more deeply, if at all, than one that traps itself in the perfect crystal, which gains 0.66 eV with its self-interaction avoided. So it may belong or pass to the host, and that charge may not be stable. In such a compound of W, HSE06's gap may be too wide as well as too narrow, and the levels' depths err with it.", "The remaining notes are on the crystal's structure and ground state.", "The ground state's band edges weren't searched for again with spin–orbit coupling, so its gap with that may be too wide."]}, "run_times": {"this_property": ["Our DFT code, r²SCAN single point (9 atoms, 81 k-points): 8 s on 4 vCPUs (Intel Xeon).", "Our DFT code, HSE06 single point with band energies (9 atoms, 4×4×4 k-mesh, bands at 1 k-point): 1.9 min on 16 vCPUs (Intel Xeon).", "Our DFT code, r²SCAN single point with band energies (9 atoms, 150 k-points, bands at 4 k-points): 15 s on 4 vCPUs (Intel Xeon).", "Our DFT code, r²SCAN DFPT Γ-point phonons, permittivity and Born charges with their ground state (9 atoms, 81 k-points, 160-point k-mesh for the field's response in a reduced basis, 432-point k-mesh for the sum of the electric susceptibility): 3.6 min on 16 vCPUs (Intel Xeon).", "pydefect, finite-size charge corrections, 46 runs: 2 to 3 s each on 4 vCPUs, summing to 2.1 min.", "Its runs, timed or not, include those on the perfect crystal, and the semilocal search for the defect's structures."]}}